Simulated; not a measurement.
{"formula": "AgBO2", "space_group": "Cc", "property": "self-trapping of a carrier as a small polaron", "of": {"carrier": "electron"}, "method": {"name": "r²SCAN supercell at one k-point, searched from several distortions in PBEsol, with the carrier's self-interaction avoided by taking its energy from an orbital of the distorted, neutral cell and its forces from a run with a twentieth of it", "program": "VASP 6.6.1, with our DFT code for the permittivities", "known_error": "In 34 cases in oxides and halides, of which only three were free holes, it agreed with measurement on whether a carrier traps itself."}, "notes": ["A starting distortion around a single atom was calculated for Ag, and for no other element.", "The remaining notes are on the crystal's structure and ground state.", "r²SCAN puts Cu's and Ag's filled d levels too high, so such a compound's gap is typically 0.8 to 1.5 eV too narrow, and can close."], "caution": "The crystal's structure or ground state is in some doubt; see the notes after the results.", "structure": {"cell": {"a": 4.263, "b": 12.31, "c": 4.413, "beta": 99.51}, "sites": [["Ag", "4a", 0, 0.2405, 0], ["B", "4a", 0.1445, 0.0493, 0.6115], ["O", "4a", 0.0832, 0.0366, 0.2938], ["O", "4a", 0.2612, 0.1445, 0.7315]], "relaxed_in": "r²SCAN", "starting_structure": "a calculated one from the Open Quantum Materials Database"}, "values": {"trapping_energy_eV": 0.0}, "ground_state": {"method": "r²SCAN", "program": "our DFT code", "energy_above_hull_meV_per_atom": 63, "magnetic_order": "none"}, "notes_on_the_results": {"notes": ["The supercell has 72 atoms, and its images lie 10.4 Å apart. In that cell, at one mean-value k-point, away from Γ, VASP relaxed two starting distortions with PBEsol, in which none bound the electron, and then the likeliest of them with r²SCAN. In r²SCAN, at that k-point, the undistorted cell's lowest empty orbital is 62% on Ag, 33% on O and 5% on B, counting only what lies within spheres about the atoms, which would miss much of it if it is s-like.", "No self-trapped electron was found. From the likeliest starting structure it spread too far to count as localised in both functionals, even when the forces that it exerts on the atoms were artificially increased. So the trapping energy is given as 0. A large polaron, wider than the cell, isn't ruled out.", "The remaining notes are on the crystal's structure and ground state.", "Another structure of this formula, one from the Materials Project in space group Pbcn, lies 63 meV per atom below the crystal."]}, "run_times": {"this_property": ["Our DFT code, r²SCAN single point (8 atoms, 80 k-points): 17 s on 4 vCPUs (AMD EPYC 7R43).", "Our DFT code, r²SCAN DFPT Γ-point phonons, permittivity and Born charges with their ground state (8 atoms, 135 k-points, further k-points of its own for the field's response): 34 s on 16 vCPUs (AMD EPYC)."]}}